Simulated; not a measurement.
{"formula": "KPtTeO6", "space_group": "P312", "property": "orbital make-up of the electronic states", "method": {"name": "r²SCAN, with Löwdin's projections of the states", "program": "our DFT code", "known_error": "In our tests on 61 crystals, our DFT code and VASP agreed within 0.05 eV on a centre and 1 point on a share nine times in ten, but another choice of orbitals often changes a share by 10 to 60% of itself, and typically moves a centre by 0.1 eV, or by 0.3 for an early metal's d and 0.7 for a metal's p."}, "notes": ["Our DFT code projects the states on free atoms' orbitals, made orthogonal by Löwdin's method, and our own script averages over energy, so counts and shares are approximate.", "A shell's centre is the mean energy of the middle 80% of its filled states, over all its element's atoms, and its marks are the means around their 10% and 90% points. Its count includes its share of the bonds, so a formally empty shell has one too.", "What a shell has below the lowest energy that is counted, as in the 2s bands of N, O and F, is left out, so its count can be short.", "Energies are from the Fermi level, and states are counted down to −12 eV, or −17 for K 3p and Te 5s. A shell may have gaps between its marks, so its centre is a mean and needn't be a level. Weight in a distant band can pull a mark far out, and the centre too.", "Densities of states are of both spins, and are converged to about 5%, except beside narrow peaks and in dips. Those at the Fermi level are averaged over about 0.1 eV, so beside a steep edge they take in its tail.", "The empty d shell of K isn't projected on, though those of Ca, Sr and Ba are. So the other atoms' figures take in part of that weight, and can read up to about a fifth higher than they would beside one of those three.", "The rest of the states lies in shells that aren't named, such as most elements' outer s, or in no orbital, as between the atoms. Most metals' empty p shells aren't projected on, so their neighbours' counts and shares take in part of that weight.", "These states are calculated without spin–orbit coupling, which would split Pt 5d and Te 5p.", "The remaining notes are on the crystal's structure and ground state.", "The ground state's two gaps alone don't show whether spin–orbit coupling has inverted the bands.", "Without a U, r²SCAN can turn an insulating oxide or halide with moments into a metal.", "r²SCAN can give a metal moments that are too large, or that the real one lacks, and can choose the wrong order."], "caution": "The crystal's structure or ground state is in some doubt; see the notes after the results.", "values": {"filled_shells": {"K 3p": {"electrons_per_atom": 6.0, "centre_eV": -11.23, "lower_mark_eV": -11.3, "upper_mark_eV": -11.1}, "Pt 5d": {"electrons_per_atom": 7.3, "centre_eV": -4.4, "lower_mark_eV": -6.9, "upper_mark_eV": -0.5}, "Te 5s": {"electrons_per_atom": 0.8, "centre_eV": -9.79, "lower_mark_eV": -10.3, "upper_mark_eV": -6.0}, "Te 5p": {"electrons_per_atom": 1.3, "centre_eV": -5.75, "lower_mark_eV": -7.2, "upper_mark_eV": -2.8}, "O 2p": {"electrons_per_atom": 4.9, "centre_eV": -3.16, "lower_mark_eV": -6.6, "upper_mark_eV": -1.0}}, "states_at_the_fermi_level_per_eV_per_atom": 0.12, "mean_states_per_eV_per_atom_in_ranges_from_the_fermi_level": {"−1.5 to 0 eV": 0.52, "−0.3 to 0 eV": 0.34, "0 to 0.3 eV": 0.37, "0 to 1.5 eV": 0.074}, "shares_at_the_fermi_level_percent": {"O 2p": 61, "Pt 5d": 35, "Te 5p": 1, "the rest": 2}, "states_at_the_fermi_level_per_eV_per_atom_of_its_element": {"Pt 5d": 0.38, "Te 5s": 0.002, "Te 5p": 0.016, "O 2p": 0.11}}, "structure": {"cell": {"a": 5.207, "c": 6.022}, "sites": [["K", "1a", 0, 0, 0], ["Pt", "1d", "1/3", "2/3", 0.5], ["Te", "1f", "2/3", "1/3", 0.5], ["O", "6l", 0.3768, 0.0047, 0.68]], "relaxed_in": "r²SCAN", "starting_structure": "a calculated one from the Alexandria database"}, "ground_state": {"method": "r²SCAN", "program": "our DFT code", "energy_above_hull_meV_per_atom": 34, "magnetic_order": "ferromagnetic", "kind_of_order_is_decided_in_this_method": false}, "notes_on_the_results": {"notes": ["Within 1.5 eV of the Fermi level the density of states, per eV and atom and averaged over about 0.1 eV, is highest (1.18) at the lower end of that range. Within 1.5 eV of the Fermi level it is lowest (0.000) at +1.45 eV.", "The remaining notes are on the crystal's structure and ground state.", "The magnetic order is undecided, since the lowest states are too close to rank with confidence.", "A distortion to a lower symmetry strains the crystal by up to 1.6% and shifts atoms by up to 0.04 Å, which is averaged out in the structure that is given."]}, "run_times": {"this_property": ["Our DFT code, r²SCAN single point with density of states (9 atoms, 384 k-points, 2,475-point k-mesh for the density of states, spin-polarised): 3.5 min on 16 vCPUs (Intel Xeon)."]}}